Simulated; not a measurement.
{"formula": "CsRu(SO4)2", "space_group": "R-3", "property": "refractive index and optical absorption", "method": {"name": "r²SCAN by independent particles, moved to HSE06's gap, without excitons, local fields, phonons or spin–orbit coupling", "program": "dft", "known_error": "We have no test on magnets, and in our tests on 54 other crystals with direct gaps over 1.2 eV, it missed the refractive index measured below the gap by 3% on average."}, "notes": ["The onsets share the error of HSE06's gap. In our one test on a magnet of a 4d or 5d metal HSE06's gap was about 2 eV wider than the measured one, and in 44 magnetic insulators of 3d metals it missed by 0.7 eV on average.", "The remaining notes are on the crystal's structure and ground state.", "r²SCAN can choose the wrong magnetic order, or give one to a crystal that really has none."], "caution": "Some of these results are doubtful; see the notes after them.", "structure": {"cell": {"a": 4.823, "c": 26.858}, "sites": [["Cs", "3a", 0, 0, 0], ["Ru", "3b", 0, 0, 0.5], ["S", "6c", 0, 0, 0.2298], ["O", "6c", 0, 0, 0.284], ["O", "18f", 0.0192, 0.3019, 0.2117]], "relaxed_in": "r²SCAN", "starting_structure": "a calculated one, made by putting other elements into a structure from the Materials Project or the Crystallography Open Database and relaxing it with the learned potential PET-OMat"}, "values": {"refractive_index_at_long_wavelengths": 1.74, "electronic_permittivity": 3.03, "refractive_index_at_589_nm": 1.78, "refractive_index_at_589_nm_by_polarisation": {"across c": 1.79, "along c": 1.75}, "birefringence_at_long_wavelengths": 0.029, "birefringence_at_589_nm": 0.045, "abbe_number": null, "onset_of_direct_absorption_at_1_per_μm_eV": 2.73, "onset_above_band_gap_eV": 0.07, "onset_of_direct_absorption_at_10_per_μm_eV": 4.23, "direct_absorption_at_589_nm_per_μm": 0, "efficiency_of_an_ideal_solar_cell_0.5_μm_thick_by_direct_absorption_percent": 4.0}, "ground_state": {"method": "r²SCAN", "program": "dft", "energy_above_hull_meV_per_atom": 0, "magnetic_order": "antiferromagnetic", "kind_of_order_is_decided_in_this_method": false}, "notes_on_the_results": {"notes": ["Every transition is moved up by 1.69 eV, which makes the least direct gap 2.72 eV, as in HSE06. The band gap in HSE06 is 2.66 eV, and without phonons nothing is absorbed between the two.", "The transition across r²SCAN's least direct gap is forbidden or nearly so: its Kane energy 2|p|²/m is under 0.01 eV. No transition at that point up to 3.0 eV higher has a mean Kane energy of 1 eV.", "Some polarisation reaches 1 per μm at 2.72 eV, but from 3.72 to 4.13 eV none does, and only at 4.92 eV do they all. By axis, it is first reached at 2.72 eV across c and 4.67 eV along c. In between, the strongest absorption falls back to 0.00 per μm, at 3.87 eV.", "Up to 10 eV, the mean ε₂, smoothed by 0.1 eV, has 5 peaks, of which the lowest in energy and the most prominent are 0.20 at 3.2 eV, 2.5 at 5.0 eV, 2.8 at 6.8 eV and 2.8 at 8.4 eV.", "The mean index rises by 0.0389 from 656 to 486 nm, for an Abbe number of 20.0, which doesn't count, since the crystal absorbs at or near those wavelengths.", "Sunlight (AM1.5G) offers 4.4 mA/cm² above the band gap of 2.66 eV, of which a film 500 nm thick on a mirror, with no reflection at its front, absorbs 1.9 by direct transitions. With only the radiative loss of a perfect absorber with that gap, a film's efficiency would be 4.0%. That is as uncertain as the absorption near the edge.", "The shift exceeds the gap that it corrects, so the strength of the absorption near the edge is uncertain. Where that absorption is strong, the index is uncertain too, even at long wavelengths. In a magnet one shift for all transitions is crude, and those within an ion's own shell, which colour many such crystals, are missing.", "The order of its spins splits polarisations that the given structure makes alike, so the spread of the onsets is unsure, and the birefringence may owe something to that order.", "A weaker band lies below the main absorption, and the onset at 1 per μm may be either's.", "The remaining notes are on the crystal's structure and ground state.", "The magnetic order is undecided, since the lowest states are too close to rank with confidence.", "The gap depends on the order: in r²SCAN and on the same k-points, another state, with a net moment of 1.0 μB per formula unit, has a gap that is 0.13 eV narrower.", "Without a U, the gap in r²SCAN of a compound with moments on an open d shell can be several times too narrow.", "The ground state leaves out spin–orbit coupling, which is strong on Ru, and can change or remove the moments, and with them the order and any gap."]}, "run_times": {"this_property": ["HSE06 single point with band energies (24 atoms, 30 k-points, bands at 6 k-points, spin-polarised): 1.8 min on 16 vCPUs (Intel Xeon).", "r²SCAN single point with independent-particle optics (24 atoms, 128 k-points, 171 bands, k·p interpolation between the k-points, spin-polarised): 2.2 min on 16 vCPUs (Intel Xeon).", "r²SCAN single point with independent-particle optics (24 atoms, 128 k-points, 1 k-point for the optics, 42 empty bands, spin-polarised): 37 s on 16 vCPUs (AMD EPYC).", "Together these used 74 vCPU-minutes."]}}